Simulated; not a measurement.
{"fragment": "Hf(N(CH3)2)", "formula": "HfC2H6N", "face": "HfN(100)", "about": "Part of a network of reactions for the thermal atomic layer deposition of HfN on itself. The slab was cut from the crystal at rev-vdW-DF2's lattice (a = 4.529 Å), and is 6.9 Å thick, with its lowest 50% of atoms held and Hf and N outermost. In rev-vdW-DF2 it had the lowest surface energy of 6 endings with the film's own formula, of 6 low-index faces that aren't polar, each in its smallest cell. In rev-vdW-DF2's tests of this slab with Cl, CO and an adatom, a finer k-mesh than the energies' moved an energy of adsorption by up to 0.02 eV (1.1%), a wider cell (where the site was the same) by 0.01 eV (0.6%), and more held layers by 0.07 eV (3.0%), where the percentages are of those energies' mean size. Its low work function can bring the program's warning of density in the vacuum, but 7.5 Å more vacuum moved the energies of NH₃, NH₂ and Br by at most 0.001 eV (0.1% of their binding). Vibrations are taken on a rigid slab, so by the reduced mass the stretch of a bond to one of its N, other than H's, can be a quarter or more too low.", "method": "Plane-wave PAW DFT. rev-vdW-DF2 made the structures and vibrations, from starts that learned potentials proposed, and r²SCAN+rVV10, optB88-vdW and RPBE are single points on those structures. optB88-vdW is close kin to rev-vdW-DF2, so their agreement shows little, and RPBE has no dispersion, so it binds large fragments too weakly. A star marks what is adsorbed. Each fragment is alone in its cell on a clean face, where a film that grows is crowded and rough. Energies are electronic, with no zero-point energy unless they say so. The slab is Hf40N40, with its lowest 40 atoms held, in a cell of 1.03 nm² by 25 Å, with a dipole correction. Its k-mesh is 2×2 shifted for structures and 3×3 for energies, which are extrapolated from a Gaussian smearing of 0.2 eV. Each energy had a search for lower electronic states. rev-vdW-DF2's also tested for a magnet, and the other methods have spin only where it found one. Free molecules and solids were relaxed in rev-vdW-DF2 too, in cells and meshes of their own, and each method has one cutoff for them and the slab. Atoms count as bonded within 1.22 times the sum of their covalent radii plus 0.1 Å, and hollows of different stacking aren't told apart. Wavenumbers are with the slab held still, so by the reduced mass the stretch of a bond to one of its atoms is too low, by up to about half where that atom is much the lighter.", "search": "The learned potential PET-MAD relaxed 112 starts, which were made by docking it at random sites. It then tried 64 changes to the lowest. Another learned potential relaxed 144 more starts. DFT relaxed 4 of the proposed structures.", "known_errors": ["Against 9 binding energies of H, O and small molecules on Ru, Rh and Ir, derived from measurements, the mean absolute error was 0.33 eV (29% of the mean size) in rev-vdW-DF2, 0.49 (43%) in r²SCAN+rVV10, 0.33 (29%) in optB88-vdW and 0.29 (25%) in RPBE. In rev-vdW-DF2, all of them were too strong. RPBE's error is mostly that of NH₃ and two alkanes, which it binds too weakly or not at all. In rev-vdW-DF2, 7 differences between them of over 0.2 eV (0.61 on average) were 25% off, and 100% had the right sign. So rev-vdW-DF2 missed our pass mark (0.2 eV and 25%, with differences under 50% off and 85% right in sign). Trends between faces are barely tested. No measured case had a halogen, a precursor or a large ligand, or was on Mo or a compound.", "In all 26 whole reactions that were checked against tabulated enthalpies (of metal halides, carbonyls and RuO₄), all four methods put the way from the gaseous precursor to the film too far uphill, by a mean 1.6 to 1.9 eV a molecule (47% to 57% of the mean size). Their spread doesn't show this error, and how it's shared among the steps is unknown.", "A random 75 early fragments were searched again, about three times as hard and from another seed. In rev-vdW-DF2 that found a state over 0.1 eV lower (3% of a mean formation energy) in 6 of them, by at most 0.8 eV. The larger ones among them had had about 50 to 65 starts on PET-MAD, where later ones have 112."], "formation_energy_eV": {"reaction": "Hf(solid) + 2 CH4(g) + NH3(g) → Hf(N(CH3)2)* + 2.5 H2(g)", "rev-vdW-DF2": 1.98, "r²SCAN+rVV10": 2.0, "optB88-vdW": 1.75, "RPBE": 3.3, "range": "1.55 eV, 69% of their mean size (0.25 eV without RPBE)", "signs": "agree"}, "in_rev-vdW-DF2": {"bonded": "Hf to 4 Hf and 1 N; N to 1 Hf", "bonds_to_the_slab_Å": {"Hf1–N(s)": [2.08], "Hf1–Hf(s)": [3.05, 3.1, 3.1, 3.15], "N6–Hf(s)": [2.34]}, "own_bonds_Å": {"Hf1–N6": 2.19, "C2–N6": 1.47, "N6–C7": 1.47}, "bader_charge_e": -0.04, "bader_charges_e": {"Hf1": 0.68, "C2": 0.29, "N6": -1.22, "C7": 0.29}, "work_function_eV": {"clean": 2.87, "with_it": 2.75}, "d_band_centre_of_the_bonded_atoms_when_clean_eV": 1.44, "moment_of_the_cell_μB": 0.48, "largest_move_of_a_slab_atom_Å": 0.12, "wavenumbers_cm-1": "63 70 90 108 146 147 222 223 246 264 359 473 876 1022 1056 1096 1104 1197 1364 1387 1407 1421 1435 1448 2792 2797 2888 2892 2982 2987", "poses_and_their_eV_above_it_on_the_structures_mesh": [["Hf to 4 Hf and 1 N; N to 1 Hf", 0.0], ["Hf to 4 Hf and 1 N", 0.5]], "structure_Å": "Hf1 0.00 0.00 2.04; C2 3.01 -0.18 2.93; H3 2.93 -0.17 4.04; H4 2.97 0.86 2.57; H5 4.01 -0.60 2.69; N6 1.94 -0.98 2.32; C7 1.92 -2.31 2.93; H8 1.05 -2.89 2.57; H9 2.84 -2.88 2.69; H10 1.86 -2.25 4.04; Hf(s) 2.00 -1.01 -0.02; Hf(s) -1.09 -2.03 -0.04; Hf(s) 0.98 2.08 -0.04; Hf(s) -2.10 1.06 -0.05; N(s) -0.05 0.02 -0.05"}, "run_times": ["a search for a fragment's poses with the learned potential PET-MAD (90 atoms): 448 s on 16 vCPUs (Intel Xeon).", "relaxations with a learned potential, and not DFT (90 atoms): 19 s on one shared H100.", "rev-vdW-DF2 relaxation of a slab, 5 runs (80 to 90 atoms): 41 to 1,827 s each on 16 vCPUs (AMD EPYC, Intel Xeon).", "rev-vdW-DF2 single point on a slab, with a search for lower electronic states, 3 runs (80 to 90 atoms): 50 to 2,106 s each on 16 vCPUs (AMD EPYC, Intel Xeon).", "r²SCAN+rVV10 single point on a slab, with a search for lower electronic states, 2 runs (80 to 90 atoms): 185 to 2,236 s each on 16 vCPUs (AMD EPYC, Intel Xeon).", "optB88-vdW single point on a slab, with a search for lower electronic states, 2 runs (80 to 90 atoms): 68 to 638 s each on 16 vCPUs (AMD EPYC).", "RPBE single point on a slab, with a search for lower electronic states, 2 runs (80 to 90 atoms): 60 to 439 s each on 16 vCPUs (AMD EPYC, Intel Xeon).", "rev-vdW-DF2 force constants of an adsorbate by finite differences in the DFT code, 2 runs (90 atoms): 1,139 to 2,180 s each on 16 vCPUs (AMD EPYC, Intel Xeon)."]}